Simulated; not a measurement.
{"formula": "Cs2Ag2HgCl6", "space_group": "R-3m", "property": "spin–orbit splittings at the band edges", "method": {"name": "r²SCAN with spin–orbit coupling", "program": "dft", "known_error": "In our tests on 11 semiconductors with no atom heavier than tellurium, r²SCAN's split-off energies were typically 5% under the measured ones (in Carrier and Wei, arXiv:cond-mat/0403409), while its gaps are usually too narrow, and its spin splittings have had only one test against measurement (Sakano et al., arXiv:1205.3005)."}, "notes": ["The bands, and so the gap, were made self-consistent with spin–orbit coupling, with no atom moved.", "The crystal has an inversion, which with time reversal keeps every level twofold, so no band's spins are split.", "The remaining notes are on the crystal's structure and ground state.", "r²SCAN+rVV10 puts Cu's and Ag's filled d levels too high, so such a compound's gap is typically 1 to 2 eV too narrow, and can close."], "values": {"r²SCAN_gap_without_the_coupling_eV": 1.37, "r²SCAN_gap_with_the_coupling_eV": 1.29, "valence_top_at": "Γ", "conduction_bottom_at": "Γ", "valence_spin_splitting_meV": 0, "valence_spin_splitting_coefficient_α_eV_Å": 0, "conduction_spin_splitting_meV": 0, "conduction_spin_splitting_coefficient_α_eV_Å": 0}, "structure": {"cell": {"a": 7.799, "c": 19.214}, "sites": [["Cs", "6c", 0, 0, 0.2367], ["Ag", "6c", 0, 0, 0.4265], ["Hg", "3a", 0, 0, 0], ["Cl", "18h", 0.1522, 0.8478, 0.0874]], "relaxed_in": "r²SCAN+rVV10", "starting_structure": "a calculated one from the Alexandria database"}, "ground_state": {"method": "r²SCAN+rVV10", "program": "dft", "energy_above_hull_meV_per_atom": 66, "magnetic_order": "none"}, "notes_on_the_results": {"notes": ["Without the coupling, neither edge is a threefold level that lies clear of the other bands, so no split-off energy is given."]}, "run_times": {"this_property": ["r²SCAN single point, 2 runs (11 atoms): 10 s (3×3×3 k-mesh) and 14 s (5×5×5 k-mesh) on 4 vCPUs (Intel Xeon).", "r²SCAN single point with band energies, 2 runs (11 atoms, 3×3×3 k-mesh): 8 s (bands at 3 k-points) and 17 s (bands at 39 k-points) on 4 vCPUs (Intel Xeon).", "r²SCAN+SOC single point with band energies (11 atoms, 3×3×3 k-mesh, with a search for the band edges over many further k-points): 13 s on 16 vCPUs (Intel Xeon).", "Together these used 6.7 vCPU-minutes."]}}